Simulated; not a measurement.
{"series": "The Au–Cu system: Hall coefficients", "what_changes": "the structure, and the share of Cu where the formulas differ", "about": "These values are gathered from the members' own records, and the series may have further members that aren't given here. A pair of members is compared in the methods that have both. The methods disagree on it if two put it in opposite orders, each by more than any stated margin, and it's otherwise too close to tell if one is within that margin. Signs are counted likewise. A percentage is null where the mean size is within the margin. Agreement between methods doesn't show that they're right.", "quantities": [{"quantity": "the mean weak-field Hall coefficient at 295 K, for equal mean free paths, in 1e-10 m³/C", "methods_and_checks": ["Plane-wave PAW DFT, on perfect crystals at zero pressure, some of which may really be disordered, or stable only at another pressure or temperature. The main method is r²SCAN. Every method takes the main one's 0 K lattice. The transport is semiclassical, and the scattering isn't calculated: all states are assumed to have equal paths. The mean is a third of the Hall tensor's trace, and is negative for electrons. Our Hall coefficients missed their lab check, which was fixed beforehand for equal paths. In 15 nonmagnetic compounds at room temperature, two of them silicides and none an aluminide, the main method's differed from the measured ones by a median 59%, with one sign wrong, and 5 of 14 elements' signs were wrong too. For equal times the compounds' differed by 57%, with no sign wrong. With the phonons' own scattering they differed by 39%, with no sign wrong, in the 14 that gave a value. Most of the measurements are of films or were read off figures, and three doubtful ones were left out. Other studies of three of our worst misses, which we looked for only afterwards, differ from those used by up to tenfold and lie nearer to ours, so these figures may overstate our errors up to twofold."], "members": [{"member": "CuAu3 (Pm-3m)", "note": "In r²SCAN its bands' parts of the mean Hall coefficient for equal paths nearly cancel, so unequal scattering could change even its sign.", "r²SCAN": -0.692, "PBEsol": -0.671, "LAK": -0.696, "HSE06": -0.757, "r²SCAN with spin–orbit coupling": -0.739}, {"member": "CuAu (P4/mmm)", "note": "Its lattice has imaginary harmonic phonons at 295 K in r²SCAN and PBEsol, of up to 2.3i meV. Whether the real crystal keeps this structure wasn't calculated.", "r²SCAN": -0.575, "PBEsol": -0.553, "LAK": -0.591, "HSE06": -0.59, "r²SCAN with spin–orbit coupling": -0.46}, {"member": "Cu3Au (Pm-3m)", "note": "The mean Hall coefficient's sign depends on the scattering: r²SCAN's for equal paths is the opposite of that for equal times and the phonons' own scattering in r²SCAN, PBEsol and RPBE, and so may be wrong. In r²SCAN its bands' parts of the mean Hall coefficient for equal paths nearly cancel, so unequal scattering could change even its sign.", "r²SCAN": -0.019, "PBEsol": 0.014, "LAK": -0.053, "HSE06": 0.011, "r²SCAN with spin–orbit coupling": -0.082}], "agreement": {"margin": 0.05, "all methods": {"on_each_member's_sign": {"agree": 2, "disagree": 0, "too_close_to_tell": 1}, "on_each_pair's_order": {"agree": 3, "disagree": 0}}, "PBEsol against r²SCAN": {"on_each_member's_sign": {"agree": 2, "disagree": 0, "too_close_to_tell": 1}, "on_each_pair's_order": {"agree": 3, "disagree": 0}, "mean_difference": 0.0253, "mean_absolute_difference_as_percent_of_the_mean_size": 5.9, "mean_absolute_difference_in_changes_between_members_as_percent_of_their_mean_size": 1.8}, "LAK against r²SCAN": {"on_each_member's_sign": {"agree": 2, "disagree": 0, "too_close_to_tell": 1}, "on_each_pair's_order": {"agree": 3, "disagree": 0}, "mean_difference": -0.018, "mean_absolute_difference_as_percent_of_the_mean_size": 4.2, "mean_absolute_difference_in_changes_between_members_as_percent_of_their_mean_size": 4.5}, "HSE06 against r²SCAN": {"on_each_member's_sign": {"agree": 2, "disagree": 0, "too_close_to_tell": 1}, "on_each_pair's_order": {"agree": 3, "disagree": 0}, "mean_difference": -0.0167, "mean_absolute_difference_as_percent_of_the_mean_size": 8.6, "mean_absolute_difference_in_changes_between_members_as_percent_of_their_mean_size": 14.1}, "r²SCAN with spin–orbit coupling against r²SCAN": {"on_each_member's_sign": {"agree": 2, "disagree": 0, "too_close_to_tell": 1}, "on_each_pair's_order": {"agree": 3, "disagree": 0}, "mean_difference": 0.00167, "mean_absolute_difference_as_percent_of_the_mean_size": 17.5, "mean_absolute_difference_in_changes_between_members_as_percent_of_their_mean_size": 26.4}}}, {"quantity": "the mean weak-field Hall coefficient at 295 K, for equal relaxation times, in 1e-10 m³/C", "methods_and_checks": ["Plane-wave PAW DFT, on perfect crystals at zero pressure, some of which may really be disordered, or stable only at another pressure or temperature. The main method is r²SCAN. Every method takes the main one's 0 K lattice. The transport is semiclassical, and the scattering isn't calculated: all states are assumed to have equal times. The mean is a third of the Hall tensor's trace, and is negative for electrons. Our Hall coefficients missed their lab check, which was fixed beforehand for equal paths. In 15 nonmagnetic compounds at room temperature, two of them silicides and none an aluminide, the main method's differed from the measured ones by a median 59%, with one sign wrong, and 5 of 14 elements' signs were wrong too. For equal times the compounds' differed by 57%, with no sign wrong. With the phonons' own scattering they differed by 39%, with no sign wrong, in the 14 that gave a value. Most of the measurements are of films or were read off figures, and three doubtful ones were left out. Other studies of three of our worst misses, which we looked for only afterwards, differ from those used by up to tenfold and lie nearer to ours, so these figures may overstate our errors up to twofold."], "members": [{"member": "CuAu3 (Pm-3m)", "note": "In r²SCAN its bands' parts of the mean Hall coefficient for equal paths nearly cancel, so unequal scattering could change even its sign.", "r²SCAN": -0.66, "PBEsol": -0.672, "LAK": -0.639, "HSE06": -0.51, "r²SCAN with spin–orbit coupling": -0.402}, {"member": "CuAu (P4/mmm)", "note": "Its lattice has imaginary harmonic phonons at 295 K in r²SCAN and PBEsol, of up to 2.3i meV. Whether the real crystal keeps this structure wasn't calculated.", "r²SCAN": -0.502, "PBEsol": -0.45, "LAK": -0.554, "HSE06": -0.461, "r²SCAN with spin–orbit coupling": -0.45}, {"member": "Cu3Au (Pm-3m)", "note": "The mean Hall coefficient's sign depends on the scattering: r²SCAN's for equal paths is the opposite of that for equal times and the phonons' own scattering in r²SCAN, PBEsol and RPBE, and so may be wrong. In r²SCAN its bands' parts of the mean Hall coefficient for equal paths nearly cancel, so unequal scattering could change even its sign.", "r²SCAN": 0.133, "PBEsol": 0.164, "LAK": 0.068, "HSE06": 0.467, "r²SCAN with spin–orbit coupling": 0.064}], "agreement": {"margin": 0.05, "all methods": {"on_each_member's_sign": {"agree": 3, "disagree": 0}, "on_each_pair's_order": {"agree": 2, "disagree": 0, "too_close_to_tell": 1}}, "PBEsol against r²SCAN": {"on_each_member's_sign": {"agree": 3, "disagree": 0}, "on_each_pair's_order": {"agree": 3, "disagree": 0}, "mean_difference": 0.0237, "mean_absolute_difference_as_percent_of_the_mean_size": 7.3, "mean_absolute_difference_in_changes_between_members_as_percent_of_their_mean_size": 8.1}, "LAK against r²SCAN": {"on_each_member's_sign": {"agree": 3, "disagree": 0}, "on_each_pair's_order": {"agree": 3, "disagree": 0}, "mean_difference": -0.032, "mean_absolute_difference_as_percent_of_the_mean_size": 10.7, "mean_absolute_difference_in_changes_between_members_as_percent_of_their_mean_size": 10.8}, "HSE06 against r²SCAN": {"on_each_member's_sign": {"agree": 3, "disagree": 0}, "on_each_pair's_order": {"agree": 2, "disagree": 0, "too_close_to_tell": 1}, "mean_difference": 0.175, "mean_absolute_difference_as_percent_of_the_mean_size": 40.5, "mean_absolute_difference_in_changes_between_members_as_percent_of_their_mean_size": 36.9}, "r²SCAN with spin–orbit coupling against r²SCAN": {"on_each_member's_sign": {"agree": 3, "disagree": 0}, "on_each_pair's_order": {"agree": 2, "disagree": 0, "too_close_to_tell": 1}, "mean_difference": 0.0803, "mean_absolute_difference_as_percent_of_the_mean_size": 29.3, "mean_absolute_difference_in_changes_between_members_as_percent_of_their_mean_size": 41.2}}}, {"quantity": "the mean weak-field Hall coefficient at 295 K, for the phonons' own scattering, in 1e-10 m³/C", "methods_and_checks": ["Plane-wave PAW DFT, on perfect crystals at zero pressure, some of which may really be disordered, or stable only at another pressure or temperature. The main method is r²SCAN. The linearised Boltzmann equation was solved at 295 K, at each functional's own 0 K lattice and without spin–orbit coupling, with harmonic phonons and their couplings from density-functional perturbation theory. It leaves out thermal expansion, anharmonicity, defects and all other scattering. The mean is a third of the Hall tensor's trace, and is negative for electrons. Our Hall coefficients missed their lab check, which was fixed beforehand for equal paths. In 15 nonmagnetic compounds at room temperature, two of them silicides and none an aluminide, the main method's differed from the measured ones by a median 59%, with one sign wrong, and 5 of 14 elements' signs were wrong too. For equal times the compounds' differed by 57%, with no sign wrong. With the phonons' own scattering they differed by 39%, with no sign wrong, in the 14 that gave a value. Most of the measurements are of films or were read off figures, and three doubtful ones were left out. Other studies of three of our worst misses, which we looked for only afterwards, differ from those used by up to tenfold and lie nearer to ours, so these figures may overstate our errors up to twofold."], "members": [{"member": "CuAu3 (Pm-3m)", "r²SCAN": -0.461, "PBEsol": -0.347, "RPBE": -0.553}, {"member": "CuAu (P4/mmm)", "note": "Its lattice has imaginary harmonic phonons at 295 K in r²SCAN and PBEsol, of up to 2.3i meV. Whether the real crystal keeps this structure wasn't calculated. There's no value in r²SCAN and PBEsol.", "RPBE": -0.375}, {"member": "Cu3Au (Pm-3m)", "r²SCAN": 0.548, "PBEsol": 0.612, "RPBE": 0.44}], "agreement": {"margin": 0.05, "all methods": {"on_each_member's_sign": {"agree": 2, "disagree": 0}, "on_each_pair's_order": {"agree": 1, "disagree": 0}}, "r²SCAN against RPBE": {"on_each_member's_sign": {"agree": 2, "disagree": 0}, "on_each_pair's_order": {"agree": 1, "disagree": 0}, "mean_difference": 0.1, "mean_absolute_difference_as_percent_of_the_mean_size": 20.1, "mean_absolute_difference_in_changes_between_members_as_percent_of_their_mean_size": 1.6}, "PBEsol against RPBE": {"on_each_member's_sign": {"agree": 2, "disagree": 0}, "on_each_pair's_order": {"agree": 1, "disagree": 0}, "mean_difference": 0.189, "mean_absolute_difference_as_percent_of_the_mean_size": 38.1, "mean_absolute_difference_in_changes_between_members_as_percent_of_their_mean_size": 3.4}}}, {"quantity": "the transverse magnetoresistance at 295 K, in 10 T and for a path of 10 nm, in %", "methods_and_checks": ["Plane-wave PAW DFT, on perfect crystals at zero pressure, some of which may really be disordered, or stable only at another pressure or temperature. The main method is r²SCAN. Every method takes the main one's 0 K lattice. The transport is semiclassical, and the scattering isn't calculated: all states are assumed to have equal paths. It's a mean over three axes at right angles, and has no lab check."], "members": [{"member": "CuAu3 (Pm-3m)", "r²SCAN": 3.0, "PBEsol": 3.1, "LAK": 3.1, "HSE06": 2.9, "r²SCAN with spin–orbit coupling": 2.9}, {"member": "CuAu (P4/mmm)", "note": "Its lattice has imaginary harmonic phonons at 295 K in r²SCAN and PBEsol, of up to 2.3i meV. Whether the real crystal keeps this structure wasn't calculated.", "r²SCAN": 1.0, "PBEsol": 0.93, "LAK": 1.2, "HSE06": 0.88, "r²SCAN with spin–orbit coupling": 0.84}, {"member": "Cu3Au (Pm-3m)", "r²SCAN": 2.4, "PBEsol": 2.4, "LAK": 2.4, "HSE06": 2.2, "r²SCAN with spin–orbit coupling": 2.1}], "agreement": {"margin": 0.01, "all methods": {"on_each_member's_sign": {"agree": 3, "disagree": 0}, "on_each_pair's_order": {"agree": 3, "disagree": 0}}, "PBEsol against r²SCAN": {"on_each_member's_sign": {"agree": 3, "disagree": 0}, "on_each_pair's_order": {"agree": 3, "disagree": 0}, "mean_difference": 0.01, "mean_absolute_difference_as_percent_of_the_mean_size": 2.7, "mean_absolute_difference_in_changes_between_members_as_percent_of_their_mean_size": 8.5}, "LAK against r²SCAN": {"on_each_member's_sign": {"agree": 3, "disagree": 0}, "on_each_pair's_order": {"agree": 3, "disagree": 0}, "mean_difference": 0.1, "mean_absolute_difference_as_percent_of_the_mean_size": 4.7, "mean_absolute_difference_in_changes_between_members_as_percent_of_their_mean_size": 10.0}, "HSE06 against r²SCAN": {"on_each_member's_sign": {"agree": 3, "disagree": 0}, "on_each_pair's_order": {"agree": 3, "disagree": 0}, "mean_difference": -0.14, "mean_absolute_difference_as_percent_of_the_mean_size": 6.6, "mean_absolute_difference_in_changes_between_members_as_percent_of_their_mean_size": 5.0}, "r²SCAN with spin–orbit coupling against r²SCAN": {"on_each_member's_sign": {"agree": 3, "disagree": 0}, "on_each_pair's_order": {"agree": 3, "disagree": 0}, "mean_difference": -0.187, "mean_absolute_difference_as_percent_of_the_mean_size": 8.7, "mean_absolute_difference_in_changes_between_members_as_percent_of_their_mean_size": 10.0}}}]}